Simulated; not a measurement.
{"formula": "C30H28Cl2N4O2Pt", "space_group": "P-1", "property": "band gap", "method": {"name": "HSE06, without phonons or spin–orbit coupling, but for the values that name the coupling", "program": "dft", "known_error": ""}, "notes": ["If this gap lies between the filled and the empty d levels of Pt, excitations within that shell can absorb light far below it.", "HSE06's band edges were sought on its k-mesh, at points where the ground state's bands lie at or near their edges, and where its own levels pointed to a narrower gap. So a place that symmetry doesn't fix is usually taken from those bands, and is only rough.", "The change that spin–orbit coupling makes to the gap is from HSE06 made self-consistent with it.", "Coordinates of k are in the reciprocal axes of the conventional cell."], "values": {"band_gap_eV": 3.58, "gap_type": "indirect, but nearly direct", "valence_top_at": "zone-boundary point k = (0, 0, 0.5)", "conduction_bottom_at": "near k = (−0.12, 0.27, 0.02)", "least_direct_gap_eV": 3.61, "least_direct_gap_at": "zone-boundary point k = (0.5, 0, 0.5)", "band_gap_with_spin_orbit_eV": 3.37, "least_direct_gap_with_spin_orbit_eV": 3.4}, "structure": {"cell": {"a": 8.742, "b": 8.989, "c": 10.055, "alpha": 64.59, "beta": 72.79, "gamma": 68.93}, "sites": [["N", "2i", 0.1693, 0.0075, 0.8151], ["N", "2i", 0.357, 0.1361, 0.6197], ["H", "2i", 0.0076, 0.8012, 0.6984], ["H", "2i", 0.0734, 0.7089, 0.9706], ["H", "2i", 0.114, 0.5967, 0.2852], ["H", "2i", 0.1307, 0.3925, 0.076], ["H", "2i", 0.1694, 0.2646, 0.7504], ["H", "2i", 0.2056, 0.0974, 0.4575], ["H", "2i", 0.2751, 0.5904, 0.6519], ["H", "2i", 0.3272, 0.4891, 0.445], ["H", "2i", 0.3746, 0.6538, 0.1711], ["H", "2i", 0.406, 0.2136, 1.0037], ["H", "2i", 0.3996, 0.8946, 0.3664], ["H", "2i", 0.4305, 0.3357, 0.2792], ["H", "2i", 0.4507, 0.285, 0.6674], ["H", "2i", 0.462, 0.0781, 0.8091], ["Pt", "1a", 0, 0, 0], ["C", "2i", 0.032, 0.7548, 0.6087], ["C", "2i", 0.058, 0.2421, 0.5975], ["C", "2i", 0.0879, 0.1862, 0.4802], ["C", "2i", 0.0922, 0.6422, 0.3752], ["C", "2i", 0.1819, 0.6379, 0.5817], ["C", "2i", 0.185, 0.1748, 0.6978], ["C", "2i", 0.1944, 0.6291, 0.9405], ["C", "2i", 0.2115, 0.5819, 0.465], ["C", "2i", 0.2264, 0.4525, 0.9986], ["C", "2i", 0.2875, 0.8907, 0.775], ["C", "2i", 0.3184, 0.7058, 0.8404], ["C", "2i", 0.3817, 0.3516, 0.958], ["C", "2i", 0.4747, 0.1497, 0.6882], ["C", "2i", 0.4743, 0.6038, 0.7988], ["C", "2i", 0.5052, 0.4273, 0.8583], ["O", "2i", 0.3944, 0.9518, 0.6517], ["Cl", "2i", 0.1982, 0.009, 0.1042]], "relaxed_in": "r²SCAN+rVV10", "starting_structure": "a measured one from the Crystallography Open Database"}, "ground_state": {"method": "r²SCAN+rVV10", "program": "dft", "energy_above_hull_meV_per_atom": 260, "band_gap_eV": 2.58, "band_gap_with_spin_orbit_eV": 2.37, "magnetic_order": "none"}, "run_times": {"this_property": ["HSE06 single point with band energies, 2 runs (67 atoms): 16 s (8 k-points, bands at 3 k-points) and 44 s (18 k-points, bands at 7 k-points) on 32 vCPUs.", "HSE06+SOC single point with band energies (67 atoms, 8 k-points, bands at 3 k-points): 3.8 min on 32 vCPUs (Intel Xeon).", "Together these used 2.5 vCPU-hours."]}}